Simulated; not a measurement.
{"material": "amorphous Si₇₂Zn₂₈ oxide", "family": "silicate glasses and oxynitrides", "design": {"base": "Si", "second": "Zn", "second_percent": 28, "third": null, "third_percent": 0, "fourth": null, "fourth_percent": 0, "nitrogen": 0}, "nominal_atomic_percent": {"O": 63.24, "Si": 26.47, "Zn": 10.29}, "method": "One cell of this glass, which learned potentials quenched from the melt and DFT then relaxed. One cell's values scatter about the glass's. Springs kept the hot anions from pairing. So fast a quench leaves more disorder than a real glass has, and the composition may really crystallise or unmix. VASP then calculated the cells in r²SCAN+rVV10 at one k-point, without spin. A cell counts as relaxed if no force is over 0.15 eV/Å. A learned potential proposes how the ions follow a strain or a field, and directions in which it slides are pinned. That can leave one cell's modulus a fifth too high. The moduli are Voigt's averages, an upper bound. Neighbours are counted within 1.32 times the cation's usual distance to its three nearest anions, and their means are over the cations. The mean bond length averages each kind of bond's median. The formation energy is from the elements' crystals and molecules, whose runs had their own cutoff and k-meshes, with no correction. The electrons' responses are plain r²SCAN's. The spectrum is of independent electrons on a finer mesh, with the empty bands raised by HSE06's shift. Tauc's line is fitted where α is 30,000 to 200,000 per cm, and no gap is given where it ends well below the cells' lowest transitions. The index is at 633 nm, from ε∞ in a finite field, with that spectrum's dispersion.", "check_against_measurements": {"summary": "Against measurements on dense films and bulk glasses of oxides and oxynitrides, this method's mean error, and its root-mean-square error in a change, were: density 1% low and 5% (45 cases); Young's modulus 18% low and 21% (29 cases); index 1% high and 3% (34 cases); dielectric constant κ 3% low and 37% (76 cases); Tauc gap 13% low and 23% (31 cases, and 1 with no value). Over amorphous materials of all sorts, they were 1% high and 2% for 50 bond lengths, and 1% high and 13% for 53 coordination numbers. No formation energy or thermal conductivity was compared.", "properties": {"density": {"bar": "met", "least_change_taken_as_resolved": "12%"}, "Young's modulus": {"bar": "missed, with an error in a change of 21% (23% among films), against a bar of 11% and 64% for predicting no change", "least_change_taken_as_resolved": "26%"}, "refractive index": {"bar": "missed, with an error in a change of 4.1% among films, against a bar of 3.5% and 19% for predicting no change", "least_change_taken_as_resolved": "7%"}, "dielectric constant κ": {"bar": "missed, with an error in a change of 37% (45% among films), against a bar of 15% and 90% for predicting no change", "least_change_taken_as_resolved": "57%"}, "Tauc gap": {"bar": "missed, with an error in a change of 23%, against a bar of 9% and 39% for predicting no change", "least_change_taken_as_resolved": "26%"}, "mean bond length": {"bar": "missed, with an error in a change of 2.7% among films, against a bar of 2% and 22% for predicting no change", "least_change_taken_as_resolved": "4%"}, "mean coordination number": {"bar": "missed, with an error in a change of 13% (15% among films), against a bar of 10% and 69% for predicting no change", "least_change_taken_as_resolved": "17%"}}}, "atoms_in_the_cell": {"O": 63, "Si": 26, "Zn": 11}, "density_g_per_cm3": 3.104, "youngs_modulus_gpa": 89.835, "mean_coordination": 4.054, "mean_bond_length_angstrom": 1.735, "formation_energy_ev_per_atom": -2.642, "bulk_modulus_gpa": 56.966, "shear_modulus_gpa": 36.307, "failures": [], "structure_from_the_learned_potential": {"cubic_cell_side_angstrom": 10.99, "positions_angstrom": {"O": [[7.803, 8.998, 7.289], [0.265, 4.343, 7.158], [8.153, 0.406, 9.501], [6.848, 2.76, 9.542], [2.918, 5.006, 5.414], [7.955, 10.698, 2.866], [5.612, 1.804, 3.06], [6.384, 1.076, 0.526], [7.769, 0.417, 5.349], [7.062, 4.316, 4.078], [0.306, 0.788, 10.011], [6.351, 4.969, 1.648], [3.375, 9.186, 2.549], [10.24, 10.253, 7.283], [0.493, 3.402, 9.638], [3.448, 2.356, 4.693], [9.539, 8.61, 5.299], [9.559, 3.537, 5.399], [10.835, 5.883, 9.318], [2.356, 3.419, 2.575], [2.115, 9.821, 0.314], [2.184, 7.209, 10.883], [1.197, 9.969, 4.648], [9.342, 4.725, 0.925], [8.677, 2.222, 0.238], [4.36, 4.454, 3.473], [6.9, 7.513, 0.772], [3.005, 7.294, 6.99], [8.619, 9.401, 0.679], [5.958, 8.711, 5.002], [1.136, 3.512, 4.638], [0.391, 1.771, 6.564], [2.274, 2.196, 0.168], [4.077, 0.382, 1.349], [2.864, 9.945, 6.612], [2.709, 4.76, 0.374], [3.307, 7.451, 4.433], [6.87, 4.556, 7.499], [5.756, 1.994, 5.775], [6.27, 0.084, 7.585], [6.782, 9.113, 9.644], [2.766, 8.946, 9.002], [4.553, 2.94, 1.004], [9.083, 2.884, 2.777], [9.978, 6.198, 4.034], [9.988, 7.658, 7.648], [5.08, 8.766, 7.768], [10.458, 9.676, 2.523], [4.651, 10.928, 4.469], [6.568, 5.602, 10.094], [7.927, 2.199, 7.237], [8.407, 8.116, 3.044], [3.904, 5.868, 9.234], [4.509, 6.588, 0.763], [0.013, 2.609, 1.095], [5.187, 6.316, 6.02], [8.85, 7.385, 10.01], [1.672, 0.234, 2.414], [5.782, 6.592, 3.482], [10.673, 0.973, 3.797], [7.726, 6.697, 5.265], [9.073, 4.091, 8.798], [0.256, 8.527, 9.836]], "Si": [[7.493, 1.505, 10.425], [3.438, 8.782, 7.554], [9.449, 3.167, 1.235], [9.003, 7.386, 4.375], [8.859, 9.495, 2.291], [6.169, 7.172, 4.998], [2.997, 3.342, 1.048], [6.486, 9.533, 8.074], [7.752, 8.434, 10.733], [10.734, 4.396, 8.66], [5.19, 1.529, 1.501], [0.745, 2.151, 10.638], [4.82, 1.527, 4.509], [3.306, 6.08, 10.674], [0.107, 3.211, 5.942], [10.3, 7.4, 9.189], [1.832, 8.66, 10.254], [2.846, 10.383, 1.632], [6.089, 6.128, 0.555], [2.899, 3.825, 4.222], [7.652, 3.377, 8.299], [0.474, 10.616, 3.383], [5.871, 4.929, 3.213], [9.375, 8.958, 6.865], [3.519, 6.477, 5.691], [6.922, 1.125, 6.515]], "Zn": [[9.929, 0.274, 8.886], [8.756, 1.272, 3.894], [0.718, 2.379, 3.004], [4.079, 7.448, 2.655], [3.194, 9.533, 4.65], [1.011, 10.96, 6.351], [5.477, 5.574, 8.335], [9.257, 4.559, 3.633], [7.831, 4.504, 5.802], [6.561, 10.264, 4.176], [8.475, 5.356, 10.418]]}}, "structure_relaxed_by_dft": {"cubic_cell_side_angstrom": 10.955, "positions_angstrom": {"O": [[7.784, 8.97, 7.275], [0.249, 4.335, 7.122], [8.111, 0.388, 9.45], [6.79, 2.744, 9.508], [2.902, 4.981, 5.411], [7.925, 10.661, 2.859], [5.605, 1.829, 3.053], [6.386, 1.068, 0.542], [7.75, 0.397, 5.352], [7.058, 4.29, 4.072], [0.318, 0.751, 9.96], [6.348, 4.945, 1.647], [3.36, 9.152, 2.533], [10.224, 10.221, 7.251], [0.477, 3.37, 9.601], [3.423, 2.337, 4.663], [9.506, 8.589, 5.264], [9.528, 3.492, 5.361], [10.807, 5.862, 9.298], [2.356, 3.425, 2.544], [2.083, 9.836, 0.325], [2.177, 7.223, 10.873], [1.191, 9.888, 4.65], [9.356, 4.711, 0.938], [8.671, 2.238, 0.169], [4.347, 4.441, 3.47], [6.867, 7.49, 0.779], [2.956, 7.288, 6.97], [8.593, 9.377, 0.67], [5.933, 8.682, 5.02], [1.128, 3.502, 4.604], [0.426, 1.765, 6.559], [2.282, 2.178, 0.149], [4.062, 0.407, 1.362], [2.871, 9.947, 6.602], [2.687, 4.748, 0.319], [3.31, 7.42, 4.416], [6.85, 4.57, 7.472], [5.734, 1.99, 5.755], [6.224, 0.083, 7.564], [6.736, 9.079, 9.62], [2.751, 8.948, 8.988], [4.556, 2.954, 0.979], [9.023, 2.844, 2.744], [9.953, 6.158, 4.019], [9.965, 7.625, 7.61], [5.058, 8.713, 7.745], [10.43, 9.635, 2.512], [4.638, 10.889, 4.431], [6.551, 5.585, 10.055], [7.893, 2.205, 7.217], [8.377, 8.07, 3.021], [3.912, 5.931, 9.195], [4.488, 6.547, 0.783], [0.019, 2.553, 1.091], [5.157, 6.296, 6.04], [8.809, 7.362, 9.968], [1.67, 0.251, 2.447], [5.772, 6.56, 3.492], [10.635, 0.957, 3.822], [7.708, 6.672, 5.269], [9.032, 4.083, 8.778], [0.239, 8.515, 9.808]], "Si": [[7.464, 1.495, 10.377], [3.418, 8.766, 7.541], [9.431, 3.14, 1.217], [8.976, 7.349, 4.358], [8.83, 9.459, 2.282], [6.149, 7.141, 5.007], [2.993, 3.343, 1.016], [6.458, 9.499, 8.049], [7.718, 8.408, 10.701], [10.692, 4.379, 8.629], [5.185, 1.544, 1.497], [0.751, 2.115, 10.592], [4.804, 1.524, 4.487], [3.288, 6.089, 10.631], [0.112, 3.19, 5.914], [10.263, 7.377, 9.158], [1.809, 8.667, 10.236], [2.836, 10.369, 1.641], [6.068, 6.1, 0.554], [2.879, 3.814, 4.202], [7.603, 3.381, 8.282], [0.466, 10.563, 3.401], [5.862, 4.9, 3.211], [9.353, 8.931, 6.833], [3.486, 6.457, 5.687], [6.894, 1.12, 6.501]], "Zn": [[9.886, 0.275, 8.843], [8.722, 1.277, 3.907], [0.753, 2.321, 2.978], [4.071, 7.415, 2.634], [3.194, 9.492, 4.638], [1.035, 10.918, 6.346], [5.473, 5.659, 8.254], [9.218, 4.528, 3.593], [7.832, 4.457, 5.795], [6.538, 10.216, 4.162], [8.455, 5.329, 10.404]]}}, "run_times": ["melt and quench on the learned potential PET-MAD-S 1.6 (with VASP's single points, to correct its pressure), 6 runs (98 to 100 atoms): 4,574 to 8,968 s each on 4 vCPUs (AMD EPYC, Intel Xeon).", "r²SCAN+rVV10 relaxation in VASP, 6 runs (98 to 100 atoms): 707 to 2,883 s each on 16 vCPUs (AMD EPYC, Intel Xeon).", "r²SCAN response to a field in VASP, 4 runs (98 atoms): 687 to 1,874 s each on 16 vCPUs (AMD EPYC, Intel Xeon).", "r²SCAN response to a field in VASP (again, by damped steps, as the Born charges had missed their sum rule) (98 atoms): 3,230 s on 16 vCPUs (AMD EPYC).", "r²SCAN+rVV10 force constants in VASP, 4 runs (98 atoms): 1,081 to 1,593 s each on 16 vCPUs (AMD EPYC, Intel Xeon).", "r²SCAN+rVV10 elastic constants in VASP, 6 runs (98 to 100 atoms): 1,708 to 3,886 s each on 16 vCPUs (AMD EPYC, Intel Xeon).", "HSE06 levels in VASP, 4 runs (98 atoms): 146 to 299 s each on 16 vCPUs (AMD EPYC).", "r²SCAN optical spectrum in VASP, 4 runs (98 atoms): 628 to 1,412 s each on 16 vCPUs (AMD EPYC)."]}